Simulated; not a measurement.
{"formula": "Cs4Sr3Br10", "space_group": "I4/mmm", "property": "effective masses", "method": {"name": "r²SCAN+rVV10 without spin–orbit coupling or phonons, as the bare bands' conductivity masses, averaged over each edge's carriers at 300 K", "program": "The DFT code and BoltzTraP2 26.3.1", "known_error": "We have no test on bands as narrow as its holes', whose masses depend strongly on the functional, and whose real carriers often hop as small polarons, while in our tests the electrons' masses of 12 semiconductors were 8% off HSE06's."}, "notes": ["A carrier's mass is the harmonic mean over directions.", "The distance to the next band is the least at one k-point, among the states within 0.1 eV of the edge.", "Coordinates of k are in the reciprocal axes of the conventional cell.", "The remaining notes are on the crystal's structure and ground state.", "The gap of a halide in r²SCAN+rVV10 is typically 25 to 35% too narrow, by our tests."], "structure": {"cell": {"a": 5.893, "c": 41.356}, "sites": [["Cs", "4e", 0, 0, 0.3002], ["Cs", "4e", 0, 0, 0.4309], ["Sr", "2a", 0, 0, 0], ["Sr", "4e", 0, 0, 0.1439], ["Br", "4c", 0, 0.5, 0], ["Br", "4e", 0, 0, 0.0715], ["Br", "4e", 0, 0, 0.2153], ["Br", "8g", 0, 0.5, 0.1392]], "relaxed_in": "r²SCAN+rVV10", "starting_structure": "a calculated one from the Alexandria database"}, "values": {"electron_mass_mₑ": 0.39, "electron_masses_by_direction_mₑ": {"in the ab plane": 0.38, "along c": 0.42}, "electron_density_of_states_mass_mₑ": 0.38, "effective_density_of_conduction_states_at_300_K_per_cm3": 6e+18, "conduction_bottom_at": "Γ", "distance_to_the_next_conduction_band_eV": 0.4, "hole_mass_mₑ": 4.9, "hole_masses_by_direction_mₑ": {"in the ab plane": 4.8, "along c": 5.1}, "hole_density_of_states_mass_mₑ": 5.9, "effective_density_of_valence_states_at_300_K_per_cm3": 3.6e+20, "valence_top_at": "zone-boundary point k = (0.5, 0.5, 0)", "distance_to_the_next_valence_band_eV": 0.0}, "ground_state": {"method": "r²SCAN+rVV10", "program": "dft", "energy_above_hull_meV_per_atom": 42, "magnetic_order": "none"}, "run_times": {"this_property": ["r²SCAN+rVV10 single point with band energies, 6 runs (17 atoms, 25 k-points): from 8 s (bands at 15 k-points) to 1.8 min (bands at 320 k-points) on 16 vCPUs, summing to 4.3 min.", "BoltzTraP2, band interpolation and Boltzmann transport (17 atoms, 14 bands, 226 irreducible k-points): 8 s on 4 vCPUs (AMD EPYC).", "Together these used 70 vCPU-minutes."]}}